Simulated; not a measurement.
{"formula": "Rb4IrSbCl12", "space_group": "P4/mmm", "property": "Mössbauer parameters", "of": {"nucleus": "193Ir"}, "method": {"name": "r²SCAN+rVV10", "program": "dft", "known_error": "These runs use the DFT code's usual PAW data, as the ground state did."}, "notes": ["The hyperfine field rests on the calculated magnetic order, leaves out its orbital and dipolar parts, which can be as large, and isn't given as a value. It has hardly been tested at this nucleus, and may be several times off.", "Spin–orbit coupling is left out, which can move the gradients at and beside Ir and Sb. In our tests it moved some heavy elements' by next to nothing, and Bi's in Bi₂Se₃ by over half.", "The gradients are those of the magnetic state, whose order, uneven filling of the orbitals or slight distortion can give a site a gradient or an asymmetry that the structure's symmetry forbids.", "The remaining notes are on the crystal's structure and ground state.", "Without a U, r²SCAN+rVV10 can turn an insulating oxide or halide with moments into a metal.", "r²SCAN+rVV10 can give a metal moments that are too large, or that the real one lacks, and can choose the wrong order."], "caution": "The crystal's structure or ground state is in some doubt; see the notes after the results.", "values": {"sites": {"Ir": {"isomer_shift_mm_per_s": -1.71, "quadrupole_splitting_mm_per_s": -0.97, "Vzz_1e21_V_per_m2": -6.29, "asymmetry": 0, "Vzz_axis": "along c (towards a neighbouring Cl)", "contact_hyperfine_field_T": null}}}, "structure": {"cell": {"a": 6.96, "c": 10.012}, "sites": [["Rb", "4i", 0, 0.5, 0.229], ["Ir", "1a", 0, 0, 0], ["Sb", "1d", 0.5, 0.5, 0.5], ["Cl", "2g", 0, 0, 0.2356], ["Cl", "2h", 0.5, 0.5, 0.2572], ["Cl", "4j", 0.2386, 0.2386, 0], ["Cl", "4k", 0.2539, 0.2539, 0.5]], "relaxed_in": "r²SCAN+rVV10", "starting_structure": "a guess, made by putting other elements into another crystal's structure, and relaxing or resizing it with learned potentials"}, "ground_state": {"method": "r²SCAN+rVV10", "program": "dft", "energy_above_hull_meV_per_atom": 0, "magnetic_order": "ferromagnetic"}, "notes_on_the_results": {"notes": ["The parameters are for atoms at rest. Velocities are for the γ ray of 73 keV. The splitting has the sign of eQVzz, for the ground level's tabulated quadrupole moment Q of +751 mb (Stone, IAEA, INDC(NDS)-0833, 2021).", "At Ir the calculation gives a contact hyperfine field of −4.0 T, counted as positive along the crystal's net spin moment.", "By Löwdin's projections in the DFT code, Ir's d orbitals hold 7.58 electrons, and dxy + dx²−y² − (dxz + dyz)/2 − dz² is −0.10, with z along the axis of Vzz. These counts move charge from anions to cations, so they compare only between sites with like neighbours, and to about 0.03 electron. A positive imbalance makes Vzz more positive, but uneven p orbitals, which aren't counted, often outweigh it.", "The isomer shift is against Ir metal, from the density at the nucleus by a straight line that is fitted to the measured shifts of 7 sites. So few sites make the known error itself unsure, and five of them are complex ions, which we calculated in salts of our own choice.", "The remaining notes are on the crystal's structure and ground state.", "The ground state's Fermi level lies about 0.5 eV below a gap of about 1.8 eV, with 2 holes between them for every 18 atoms.", "Spin–orbit coupling takes the ground state's density of states at the Fermi level from 0.23 to 0.40 per eV per atom.", "The moments vanish in a run with spin–orbit coupling, so the magnetic order that is given may exist only without it."]}, "run_times": {"this_property": ["r²SCAN+rVV10 single point with electric field gradients (18 atoms, 392 k-points, spin-polarised): 3.5 min on 4 vCPUs (Intel Xeon).", "r²SCAN+rVV10 single point with electric field gradients on a coarser k-mesh as a check (18 atoms, 245 k-points, spin-polarised): 2.6 min on 4 vCPUs (Intel Xeon).", "r²SCAN+rVV10 single point (18 atoms, 490 k-points, spin-polarised): 2.6 min on 16 vCPUs (Intel Xeon).", "Together these used 67 vCPU-minutes."]}}